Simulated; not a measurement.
{"formula": "BaAg2Se2", "space_group": "I4_1/amd", "property": "electric field gradients and quadrupole couplings", "method": {"name": "r²SCAN+rVV10", "program": "dft", "known_error": "In our tests on 74 crystals, 83 quadrupole couplings of various elements lay typically 10% from the measured ones, and within 25% four times in five, though small ones can be far off."}, "notes": ["The gradients are for atoms at rest. Vzz is the tensor's principal value of largest size. A coupling is the size of eQVzz/h, for the isotope's tabulated quadrupole moment Q (Stone, IAEA, INDC(NDS)-0833, 2021).", "The remaining notes are on the crystal's structure and ground state.", "r²SCAN+rVV10 puts Cu's and Ag's filled d levels too high, so such a compound's gap is typically 0.6 to 1.1 eV too narrow, and can close."], "caution": "The crystal's structure or ground state is in some doubt; see the notes after the results.", "structure": {"origin_choice": 2, "cell": {"a": 6.506, "c": 13.618}, "sites": [["Ag", "8c", 0, 0, 0], ["Ba", "4b", 0, 0.25, 0.375], ["Se", "8e", 0, 0.25, 0.1384]], "relaxed_in": "r²SCAN+rVV10", "starting_structure": "a calculated one, made by putting other elements into a structure from the Materials Project or the Crystallography Open Database and relaxing it with the learned potential PET-OMat"}, "values": {"sites": {"Ag": {"Vzz_1e21_V_per_m2": -18.9, "asymmetry": 0.15}, "Ba": {"Vzz_1e21_V_per_m2": 3.43, "asymmetry": 0.0, "Vzz_axis": "along c (towards a neighbouring Se)", "isotope": "137Ba", "quadrupole_coupling_size_MHz": 19.5, "highest_NQR_line_MHz": 9.77}, "Se": {"Vzz_1e21_V_per_m2": -15.7, "asymmetry": 0.34}}}, "ground_state": {"method": "r²SCAN+rVV10", "program": "dft", "energy_above_hull_meV_per_atom": 60, "magnetic_order": "none"}, "notes_on_the_results": {"notes": ["The remaining notes are on the crystal's structure and ground state.", "The crystal lies 60 meV per atom above another structure of this formula, one built by analogy with a form of BaAg₂Te₂, in space group Pnma."]}, "run_times": {"this_property": ["r²SCAN+rVV10 single point with electric field gradients (10 atoms, 147 k-points): 37 s on 4 vCPUs (Intel Xeon)."]}}